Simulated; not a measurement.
{"property": "binding of a point defect to a dislocation", "host": "GaP", "host_structure": "zinc-blende", "dislocation": "perfect screw dislocation", "burgers_vector": "1/2⟨110⟩, 3.86 Å long", "line": "⟨110⟩", "form": "glide set, reconstructed with a double period, which in r²SCAN lies 0.04 eV/Å above the lowest form found", "defect": "Cd in place of Ga", "series": ["Substitutes for Ga, and its vacancy, at the perfect screw dislocation (glide set) in GaP, by defect", "Cd in place of Ga at the dislocations of GaP, by dislocation"], "definition": "The defect's energy in the perfect crystal less that at its best place found at the core, each over the same cell without it, so that a positive value means attraction. The defect is defined by the atoms added and removed, and may take any shape. The main value has the Fermi level at the middle of each method's own gap, and on each side the charge that HSE06 makes stable there, among those found. The cores' own bands keep their filling.", "cell": "A periodic cell of 576 atoms, 15.4 Å long along the line, has two straight dislocations of opposite sign. Each lies 19 Å from the nearest other, and the cell was strained to cancel its mean stress, except along the line. They were begun undissociated, and the cell is too small for widely split partials. One dislocation takes the defect.", "method": "Plane-wave PAW DFT in our DFT code, at 0 K, with no vibrations or spin–orbit coupling. Every run has a cutoff of 330 eV (the middle of its fade, and below the program's default for many elements) and Gaussian smearing of 0.01 eV. r²SCAN relaxed the structures, at its own lattice. The values in HSE06 and a dielectric-dependent r²SCAN hybrid (10.7% exact exchange, which is 1/ε∞ in r²SCAN) are single points on those. Each supercell's energy follows our DFT code's search for lower electronic states, magnetic ones included. The reference is a perfect supercell of 576 atoms with the same length along the line. Forces are under 0.02 eV/Å, at the k-point (¼, ¼, ¼). Charged cells have Kumagai and Oba's correction, with r²SCAN's static permittivity (a mean of 11.4), and the two cells are aligned by the potential at the atoms farthest from the cores. A charge counts only where our own test finds its carriers bound to the defect, and not spread through the cell or along a core. A carrier that only a hybrid's own relaxation would trap is missed.", "search": "At the core the learned potential PET-MAD made 63 relaxations, from unlike sites and from random leaps. At each charge of the main search another learned potential relaxed 43 starts. DFT relaxed 23 structures: the lowest of those and some sites picked for their strain or bonding, and at other charges its own lowest and some with a bond opened. The perfect crystal was searched likewise, with 4 in DFT.", "known_errors": "This kind of calculation missed its small check against measurements. In Si, r²SCAN binds neutral O 44% and neutral B 90% more strongly than measured, and neutral Au 53% more weakly, though measurements average over sites. A weaker check of sites, mostly against images of nitride alloys, passed with 9 of 10: in eight cases in GaN, AlN and diamond (four from one experiment) r²SCAN puts the solute on the observed side of the core, as its size alone would, and in GaN it picks the dislocation that gathers more Al, but not the one that gathers more Mg. Binding energies in other hosts, and the charge levels, are unchecked. In 15 repeats, a cell with 1.8 times the atoms changed r²SCAN's binding by 0.025 eV (3%) on average, and by up to 0.08 eV (20%) for a charged dopant in GaAs. In 5, a longer line changed it by 0.016 eV (1%) on average. In 29 random cases, two searches from different seeds, one twice as wide and neither with exchanges of atoms, gave main values within 0.05 eV in 25. For a vacancy and an interstitial in SiC they differed by 0.6 and 0.7 eV (19 and 66%). In 6 cases the energy at some charge differed by over 0.1 eV, so the other charges and the levels are less sure. On 67 bindings in 14 semiconductors, r²SCAN in VASP differed by 0.024 eV (2%) on average, and at most by 0.18 eV (43%), for Cu in InP. That leaves out five in which VASP ended in another spin state, and those in which it gave no value. In 58 tests of r²SCAN, PBEsol and RPBE on small cells, these settings gave forces within 0.5% of those at 600 eV with the default cores.", "charge": {"at_the_core": -1, "in_the_perfect_crystal": -1}, "binding_energy_eV": {"r²SCAN": 0.6, "HSE06": 0.6, "dielectric-dependent r²SCAN hybrid": 0.62}, "agreement": "All find attraction. They span 0.02 eV, or 3% of their mean size.", "by_charge": {"+3": {"r²SCAN at the core": "leaves holes in a band", "r²SCAN in the perfect crystal": "not calculated"}, "+1": {"r²SCAN at the core": "4 P at 2.53–2.64 Å, 0.0 μB", "r²SCAN in the perfect crystal": "leaves holes in a band"}, "0": {"r²SCAN at the core": "4 P at 2.54–2.58 Å, 1.0 μB", "r²SCAN in the perfect crystal": "leaves holes in a band"}, "−1": {"r²SCAN at the core": "4 P at 2.52–2.58 Å, 0.0 μB", "r²SCAN in the perfect crystal": "4 P at 2.49–2.50 Å, 0.0 μB", "binding_eV": {"r²SCAN": 0.6, "HSE06": 0.6}}}, "charge_levels": {"about": "Transitions between the charges that count, in eV above the perfect crystal's valence edge, so with no shallow, hydrogen-like ones. HSE06 has only the charges that r²SCAN makes stable, or nearly so, in or near its gap, at the core or in the crystal. The core's are given only within the window in which the clean core stays neutral, as judged by the clean array's bands and by opening a bond to trap two carriers. Here it's narrowed by a deeper trap, which separate runs found by relaxing a guest's charged form without the guest.", "r²SCAN": {"crystal's_gap": 1.85, "in_the_perfect_crystal": "none found", "window": [0.16, 1.29], "at_the_core": {"+1/−1": 0.42}, "binding_eV_with_the_Fermi_level_at_the_window's_ends": [1.11, 0.6]}, "HSE06": {"crystal's_gap": 2.23, "in_the_perfect_crystal": "none found", "window": [0.4, 1.68], "at_the_core": {"+1/−1": 0.73}, "binding_eV_with_the_Fermi_level_at_the_window's_ends": [1.26, 0.6]}}, "by_place": {"about": "r²SCAN's binding at each unlike place that it relaxed, with the charge −1 there and in the perfect crystal.", "columns": ["x from the core's middle (Å)", "y", "the clean site's volume (% over the crystal's)", "nearest atoms", "binding (eV)"], "rows": [[2.5, 0.5, 6.1, "4 P at 2.52–2.58 Å", 0.6], [0.4, -2.6, 6.3, "4 P at 2.52–2.58 Å", 0.6], [-3.0, -2.5, 2.1, "4 P at 2.49–2.58 Å", 0.31], [-1.0, 0.7, 8.3, "3 P + 1 Ga at 2.50–2.62 Å", 0.17], [9.4, -8.9, 0.2, "4 P at 2.49–2.50 Å", 0.02, "between the dislocations"], [-4.3, 0.6, -3.0, "4 P at 2.46–2.54 Å", -0.08]]}, "structures_in_r²SCAN": {"about": "Of the main states. Atoms are given in Å from the guest, with z along the line, and at the core y normal to {111}. The crystal's nearest neighbours are 2.36 Å apart. A Löwdin charge depends on its basis, and suits only a comparison of the two places.", "clean_core": {"period_ang": 7.71, "in_7.71_ang_of_line": {"rings_of_3_4_5_or_7_atoms": {"5": 4, "7": 8}, "atoms_without_their_four_usual_neighbours": {"Ga bonded to 1 Ga and 3 P": 2, "P bonded to 3 Ga and 1 P": 2}}, "shortest_and_longest_bonds_ang": {"Ga–P": [2.3, 2.52], "P–P": [2.3, 2.3], "Ga–Ga": [2.62, 2.62]}, "least_and_greatest_bond_angle_deg": [91, 127]}, "at_the_core": {"ang_from_the_core's_middle": 2.6, "clean_site's_Voronoi_volume_percent_over_the_crystal's": 6.1, "clean_site's_neighbours": {"P": 4}, "electron's_potential_energy_at_the_clean_site_over_the_far_atoms'_eV": -0.2, "nearest_atoms": "4 P at 2.52–2.58 Å", "ang_off_its_site": 0.07, "host_atoms_that_moved_over_0.3_bonds": 0, "Lowdin_charge_e": 1.3, "moment_added_to_the_cell_muB": 0.0, "charge_correction_eV": 0.07, "atoms": ["Cd 0.00 0.00 0.00", "P 1.16 -0.79 2.09", "P 1.38 -0.90 -1.94", "P -0.08 2.43 0.84", "P -2.11 -0.94 -1.15", "Ga -1.23 3.18 -0.99", "Ga -3.59 0.17 0.32", "Ga 0.16 -0.01 -3.66", "Ga 1.25 -3.11 1.69", "P -0.05 2.32 -3.06", "Ga 2.14 3.16 0.61", "Ga 3.48 0.00 -1.78", "Ga -2.11 -3.22 -0.72", "Ga 3.36 0.01 2.12", "P -2.00 -0.91 -3.40", "Ga 0.19 0.01 4.09", "Ga 1.31 -3.20 -2.23", "P -1.00 -3.81 1.37"]}, "in_the_perfect_crystal": {"nearest_atoms": "4 P at 2.49–2.50 Å", "ang_off_its_site": 0.0, "host_atoms_that_moved_over_0.3_bonds": 0, "Lowdin_charge_e": 1.32, "moment_added_to_the_cell_muB": 0.0, "charge_correction_eV": 0.07, "atoms": ["Cd 0.00 0.00 0.00", "P 1.18 -0.84 2.03", "P 1.18 -0.84 -2.03", "P -2.35 -0.83 0.00", "P 0.00 2.50 0.00", "Ga 0.03 -0.02 -3.87", "Ga 0.03 -0.02 3.87", "Ga -3.37 -0.02 -1.92", "Ga -3.37 -0.02 1.92", "Ga -1.11 3.18 -1.92", "Ga -2.26 -3.15 0.00", "Ga -1.10 3.18 1.92", "Ga 2.22 3.18 0.00", "Ga 1.14 -3.15 -1.95", "Ga 3.35 -0.02 -1.95", "Ga 1.14 -3.15 1.96", "Ga 3.35 -0.02 1.96"]}}, "run_times": ["r²SCAN relaxation of the host alone in the dipole's cell, with a search for lower electronic states, in our DFT code (576 atoms): 46 s on one H200.", "a search of a defect's sites and shapes, with the learned potential PET-MAD, 2 runs (576 atoms): 229 to 310 s each on 16 vCPUs (AMD EPYC 9755).", "r²SCAN relaxation of the defect in the dipole's cell, with a search for lower electronic states, in our DFT code, 23 runs (576 atoms): 44 to 152 s each on one H100.", "relaxations with a learned potential, and not DFT, 7 runs (576 atoms): 3 to 7 s each on one shared H100.", "r²SCAN relaxation of the host after the guest has left, in the dipole's cell, with a search for lower electronic states, in our DFT code (576 atoms): 52 s on one H100.", "HSE06 single point of the defect in the dipole's cell, with a search for lower electronic states, in our DFT code, 2 runs (576 atoms): 89 to 97 s each on one H100.", "HSE06 single point of the host alone in the dipole's cell, with a search for lower electronic states, in our DFT code (576 atoms): 79 s on one H200.", "r²SCAN relaxation of carriers that the clean core traps, in the dipole's cell, with a search for lower electronic states, in our DFT code, 4 runs (576 atoms): 43 to 82 s each on one H200.", "HSE06 single point of carriers that the clean core traps, in the dipole's cell, with a search for lower electronic states, in our DFT code (576 atoms): 101 s on one H100.", "HSE06 single point of carriers that the clean core traps, in the dipole's cell, with a search for lower electronic states, in our DFT code, 2 runs (576 atoms): 78 to 92 s each on one H200.", "dielectric-dependent r²SCAN hybrid single point of the defect in the dipole's cell, with a search for lower electronic states, in our DFT code (576 atoms): 133 s on one H100.", "dielectric-dependent r²SCAN hybrid single point of the host alone in the dipole's cell, with a search for lower electronic states, in our DFT code (576 atoms): 114 s on one H200.", "r²SCAN relaxation of the host alone in the perfect supercell, with a search for lower electronic states, in our DFT code (576 atoms): 35 s on one H200.", "r²SCAN relaxation of the defect in the perfect supercell, with a search for lower electronic states, in our DFT code, 4 runs (576 atoms): 40 to 73 s each on one H100.", "HSE06 single point of the defect in the perfect supercell, with a search for lower electronic states, in our DFT code (576 atoms): 90 s on one H100.", "HSE06 single point of the host alone in the perfect supercell, with a search for lower electronic states, in our DFT code (576 atoms): 79 s on one H200.", "dielectric-dependent r²SCAN hybrid single point of the defect in the perfect supercell, with a search for lower electronic states, in our DFT code (576 atoms): 123 s on one H100.", "dielectric-dependent r²SCAN hybrid single point of the host alone in the perfect supercell, with a search for lower electronic states, in our DFT code (576 atoms): 112 s on one H200."]}